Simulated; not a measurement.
{"formula": "RbBBr3", "space_group": "Pnnm", "property": "orbital make-up of the electronic states", "method": {"name": "r²SCAN+rVV10, with Löwdin's projections of the states", "program": "our DFT code", "known_error": "In our tests on 61 crystals, our DFT code and VASP agreed within 0.05 eV on a centre and 1 point on a share nine times in ten, but another choice of orbitals often changes a share by 10 to 60% of itself, and typically moves a centre by 0.1 eV, or by 0.3 for an early metal's d and 0.7 for a metal's p."}, "notes": ["Our DFT code projects the states on free atoms' orbitals, made orthogonal by Löwdin's method, and our own script averages over energy, so counts and shares are approximate.", "A shell's centre is the mean energy of the middle 80% of its filled states, over all its element's atoms, and its marks are the means around their 10% and 90% points. Its count includes its share of the bonds, so a formally empty shell has one too.", "Energies are from the valence-band top, and states are counted down to −17 eV. A shell may have gaps between its marks, so its centre is a mean and needn't be a level. Weight in a distant band can pull a mark far out, and the centre too.", "The shares of the highest filled and the lowest empty state are means over any states that are degenerate with them. Those within 0.3 eV can differ, since a flatter band nearby can outweigh that state.", "These states are calculated without spin–orbit coupling, which would split Br 4p and Rb 4p.", "The remaining notes are on the crystal's structure and ground state.", "The gap of a halide in r²SCAN+rVV10 is typically 25 to 35% too narrow, by our tests."], "caution": "Some of these results are doubtful; see the notes after them.", "values": {"filled_shells": {"Rb 4p": {"electrons_per_atom": 6.0, "centre_eV": -9.57, "lower_mark_eV": -9.6, "upper_mark_eV": -9.5}, "B 2p": {"electrons_per_atom": 2.2, "centre_eV": null, "lower_mark_eV": null, "upper_mark_eV": -0.8}, "Br 4p": {"electrons_per_atom": 5.3, "centre_eV": -1.85, "lower_mark_eV": -4.4, "upper_mark_eV": -0.5}}, "shares_within_0.3_eV_of_the_valence_band_top_percent": {"Br 4p": 70, "B 2p": 23, "the rest": 7}, "shares_within_0.3_eV_of_the_conduction_band_bottom_percent": {"B 2p": 34, "Br 4p": 26, "the rest": 40}, "shares_of_the_highest_filled_state_percent": {"Br 4p": 68, "B 2p": 25, "the rest": 7}, "shares_of_the_lowest_empty_state_percent": {"B 2p": 30, "Br 4p": 27, "the rest": 43}}, "structure": {"cell": {"a": 7.623, "b": 10.371, "c": 7.153}, "sites": [["Rb", "4g", 0.0153, 0.248, 0], ["B", "4g", 0.4081, 0.5461, 0], ["Br", "4g", 0.4683, 0.7398, 0], ["Br", "8h", 0.2449, 0.0101, 0.268]], "relaxed_in": "r²SCAN+rVV10", "starting_structure": "a calculated one from the Alexandria database"}, "ground_state": {"method": "r²SCAN+rVV10", "program": "our DFT code", "energy_above_hull_meV_per_atom": 6, "magnetic_order": "none"}, "notes_on_the_results": {"notes": ["Part of B 2p lies far down, among the s bands, which pull its lower mark down to −14.3 eV, and can pull its centre too, which comes out at −5.24 eV, so neither is given as a value.", "The highest energy at which Rb 4p holds most of the states is −9.49 eV, and the next band begins 1.80 eV above that.", "The rest of the states lies in shells that aren't named, such as most elements' outer s, or in no orbital, as between the atoms. At the conduction-band bottom it is so large that the named shells are a poor description. Most metals' empty p shells aren't projected on, so their neighbours' counts and shares take in part of that weight.", "The remaining notes are on the crystal's structure and ground state.", "The crystal's relaxation began in space group P2_1/c with 20 atoms in the primitive cell, and ended within 0.03 Å of the higher symmetry of space group Pnnm."]}, "run_times": {"this_property": ["Our DFT code, r²SCAN+rVV10 single point with density of states (20 atoms, 48 k-points, 384-point k-mesh for the density of states): 61 s on 16 vCPUs (AMD EPYC)."]}}